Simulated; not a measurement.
{"formula": "FeTe2O5Br", "space_group": "P2_1/c", "property": "a calculation that gave no result", "of": "relaxed structure and ground state", "method": {"name": "optB86b-vdW", "program": "VASP 6.6.1", "in_general": "The crystal is relaxed with density functional theory in VASP, a plane-wave PAW code, using optB86b-vdW, a nonlocal van der Waals functional, with spin. DFT starts from a learned potential's guess (PET-MAD or PET-OMat) where that lies near the starting structure, and from the starting structure too where the guess goes far. A few collinear magnetic orders are tried wherever a moment survives, and the relaxation keeps the starting symmetry unless such an order lowers it. All this is at 0 K, for perfectly ordered crystals, without zero-point energy, spin–orbit coupling or a Hubbard U. VASP gives the energies, forces and stresses, and our own optimiser moves the atoms and the cell, with the stress corrected for the finite cutoff."}, "notes": ["Its times may leave out other runs that it had begun."], "structure": {"relaxed_in": null, "starting_structure": "a measured one from the Crystallography Open Database", "before_relaxation": {"space_group": "P2_1/c", "cell": {"a": 13.396, "b": 6.597, "c": 14.29, "beta": 108.12}, "sites": [["Fe", "4e", 0.0621, 0.2052, 0.1437], ["Fe", "4e", 0.1178, 0.0015, 0.4757], ["Te", "4e", 0.1083, 0.6904, 0.2137], ["Te", "4e", 0.197, 0.5167, 0.5191], ["Te", "4e", 0.2802, 0.2119, 0.3582], ["Te", "4e", 0.3624, 0.0342, 0.6384], ["Br", "4e", 0.3824, 0.6451, 0.7782], ["Br", "4e", 0.4348, 0.7174, 0.0434], ["O", "4e", 0.0119, 0.2437, 0.2538], ["O", "4e", 0.037, 0.5127, 0.1031], ["O", "4e", 0.089, 0.7015, 0.4479], ["O", "4e", 0.0973, 0.5774, 0.6362], ["O", "4e", 0.111, 0.2134, 0.0186], ["O", "4e", 0.1872, 0.0172, 0.3778], ["O", "4e", 0.2097, 0.2294, 0.7245], ["O", "4e", 0.2108, 0.0527, 0.8921], ["O", "4e", 0.2281, 0.5882, 0.0908], ["O", "4e", 0.3348, 0.2381, 0.545]]}}, "notes_on_the_results": {"notes": ["It was stopped before it finished."]}, "run_times": {"this_calculation": ["The learned potential PET-OMat, first guess at the structure, which DFT may not use (72 atoms): 17 s on 4 vCPUs (AMD EPYC).", "VASP, optB86b-vdW single point (72 atoms, 9 k-points, spin-polarised, light settings): 21 min on 32 vCPUs (Intel Xeon).", "The learned potential PET-OMat, finite-difference Hessian to precondition DFT's relaxation (72 atoms): 34 s on 4 vCPUs (AMD EPYC).", "VASP, optB86b-vdW relaxation, unfinished (72 atoms, 12 k-points, spin-polarised): 10 h on 32 vCPUs (Intel Xeon).", "Together these used 332 vCPU-hours."]}}